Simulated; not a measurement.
{"material": "amorphous SiO₂/largely crystalline HfO₂ with an oxide layer of B, at 3.6×10¹⁴ cations/cm²", "family": "thinner and thicker dipole layers between amorphous silica and largely crystalline hafnia", "design": {"dopant": "B", "codopant": null, "share": 50, "cations": 4}, "added_cations_1e14_per_cm2": {"B": 3.63}, "method": "Learned potentials made this structure. NEP89 quenched the two films, and PET-MAD relaxed them, and then, with every mass set to 25 u, melted the middle of the stack at 5000 K, held it at 3200 K for 4.5 ps, cooled it to 1400 K in 9 ps and then to 100 K, and relaxed it. r²SCAN at 500 eV (PAW, Γ point, dipole correction) then relaxed it for up to 12 steps, towards 0.12 eV/Å. Atoms tagged 0 stayed where the potentials put them, and those tagged 2 moved as one body. The undoped stacks' and crystalline oxides' values were calculated beforehand in the DFT code, with the same PAW files. A threshold shift is the vacuum step of a blank, which is the same stack with a layer of HfO₂, less this stack's. The blank's layer has as many cations as this one. What HSE06 adds to the blank is taken from a blank with eight. No cell was tested for whether bonds still join the silica to the hafnia.", "check_against_measurements": "At this dose the method failed its check. With La, Al and Y, mean shifts from the blank were 0.165 V off, where predicting no shift gives 0.166, though the three came out in the measured order. From the stack with no layer, which wasn't the check's zero, they were 0.05 V off. The measured values were interpolated or scaled from other doses, and the other elements and quantities are unchecked at this one. No measured shift was compared for B.", "limits": "There is no silicon channel, gate metal or fixed charge, and the layer was put at the interface by hand. The potentials have no explicit long-range electrostatics. PET-MAD's energies favour large dipoles more than r²SCAN's do, so it probably exaggerates differences between layers. The slab's free faces can set its gap. The melt's height is fixed by an assumed volume for each oxide, which the added thickness mostly repeats.", "note": "This is one small glass. Its step scatters from glass to glass by 0.6 to 1.2 V, depending on the layer, so only the mean of many is a prediction. A state's shares are as the DFT code divides it among the atoms, and another division would give other shares.", "zero_of_the_shifts": "The blank only adds HfO₂ to HfO₂, which should shift nothing, yet its vacuum step lies 0.21 ± 0.05 V from that of the stack with no layer, for an unknown cause. So the zero of these shifts is unsure by about that much, and those from the blank were mostly more negative than the measured ones. This layer's mean shift is negative from the blank and positive from the stack with no layer, so the calculation doesn't show which way it moves a threshold.", "threshold_shift_of_all_cells_V": {"mean": -0.098, "standard_error": 0.08, "cells": 127, "mean_from_the_stack_with_no_layer": 0.111}, "r2SCAN": {"vacuum_step_hafnia_less_silica_eV": -1.871, "slab_gap_eV": 3.994, "highest_filled_state_shares": {"O": 0.93, "Si": 0.0, "Hf": 0.06, "B": 0.0}, "lowest_empty_state_shares": {"O": 0.41, "Si": 0.0, "Hf": 0.59, "B": 0.0}, "threshold_shift_V": 0.275, "largest_force_left_eV_per_angstrom": 0.106, "dopants": {"B": {"effective_coordination_number": 2.95, "oxygen_bond_angstrom": 1.371, "share_of_its_oxygens_on_Si": 0.25, "share_of_its_oxygens_on_Hf": 0.75}}, "Si_O_Si_bridges": 45, "oxygens_on_one_Si": 6, "O_O_bonds": 0}, "structure_from_the_learned_potentials": {"cell_angstrom": [10.5, 10.5, 28.0], "elements": "O O Si O O O O O O Si Si O Si Si Si O O O Si O O O Si O O O Si Si O O Si O O O Si O Si O O Si O O O O O Si O Si O Si Si O O Si Si Si O O O O O Si O O O O Si Si O O O O Hf O O Hf Hf O O Hf O O O Hf O O O O O O O O O Hf O O O Hf Hf O O Hf O Hf O O Hf O Hf O Hf O O O Hf O Hf Hf O O O O O Hf Hf O Hf Hf Hf Hf O O O O O O Hf O O O O Hf O O O O O B O B B B O O", "tags": "0111101110000010111110111110000101101110001000100110001101101110110101012112212111112221121122221122211112222121211112222211211211111122112222221111111111", "positions_angstrom": [[4.499, 5.243, 8.206], [1.872, 2.888, 10.07], [4.968, 3.783, 11.938], [5.376, 9.689, 14.108], [1.857, 10.128, 11.854], [5.368, 9.921, 8.036], [0.176, 4.247, 16.734], [9.144, 0.42, 9.806], [10.024, 6.457, 10.771], [0.792, 3.009, 8.856], [7.914, 2.068, 6.582], [8.447, 5.785, 8.715], [2.76, 0.124, 5.842], [0.438, 2.083, 6.071], [8.606, 6.724, 10.062], [2.792, 8.955, 5.428], [1.884, 7.537, 11.225], [8.65, 8.313, 9.649], [0.404, 0.098, 12.408], [5.241, 7.825, 12.376], [0.693, 9.235, 9.627], [0.823, 3.657, 5.687], [5.916, 6.571, 11.647], [6.019, 1.03, 10.061], [9.859, 9.473, 11.831], [7.972, 2.4, 11.152], [2.288, 4.072, 11.122], [3.788, 9.513, 8.229], [1.086, 4.467, 8.137], [6.609, 2.054, 5.577], [2.963, 7.455, 6.259], [5.208, 6.595, 10.198], [4.731, 3.863, 5.951], [5.707, 2.446, 12.404], [4.457, 5.264, 9.74], [4.02, 1.155, 5.423], [0.774, 6.476, 11.793], [10.438, 1.534, 11.786], [0.389, 1.311, 16.123], [8.201, 5.135, 7.258], [9.337, 1.757, 5.829], [6.716, 5.608, 6.689], [2.184, 10.423, 15.455], [8.079, 3.522, 7.286], [2.84, 0.066, 7.461], [6.01, 0.874, 8.451], [5.179, 3.926, 10.324], [5.057, 2.26, 6.109], [9.622, 5.495, 6.488], [9.362, 1.828, 10.601], [6.657, 1.522, 11.475], [3.342, 8.028, 7.736], [1.396, 0.926, 5.381], [5.08, 5.308, 6.676], [1.997, 9.051, 10.619], [4.88, 8.148, 13.942], [7.493, 1.018, 7.772], [3.379, 3.552, 12.206], [0.463, 6.921, 13.306], [1.676, 6.366, 6.276], [2.943, 5.253, 10.236], [6.903, 10.177, 13.892], [9.871, 2.98, 9.606], [4.261, 6.503, 5.878], [3.344, 9.445, 9.807], [8.453, 3.95, 14.98], [0.707, 5.04, 6.625], [9.674, 9.44, 10.193], [0.707, 1.94, 7.653], [1.139, 4.885, 11.901], [5.08, 1.998, 7.722], [7.095, 0.308, 12.418], [9.107, 4.63, 21.08], [7.908, 8.923, 13.921], [7.397, 8.638, 16.594], [3.855, 2.043, 22.185], [7.355, 2.044, 22.187], [5.552, 5.198, 12.499], [5.604, 5.993, 22.56], [7.697, 7.414, 15.151], [5.167, 0.662, 16.452], [3.364, 8.065, 14.45], [6.059, 7.42, 18.683], [7.402, 9.18, 18.4], [0.351, 8.767, 20.804], [9.108, 3.188, 22.609], [3.855, 8.766, 20.801], [9.445, 1.998, 18.22], [0.462, 9.256, 17.056], [3.859, 6.044, 20.602], [7.5, 6.562, 11.261], [8.851, 7.351, 18.512], [7.35, 8.765, 20.802], [9.1, 9.879, 21.087], [7.353, 6.046, 20.602], [9.101, 0.744, 22.559], [7.41, 3.247, 16.867], [1.849, 5.213, 17.03], [5.603, 9.882, 21.09], [7.36, 3.516, 20.793], [2.104, 3.186, 22.603], [0.214, 8.147, 18.676], [5.27, 2.114, 18.623], [0.629, 0.715, 18.244], [8.622, 4.388, 18.979], [0.356, 6.047, 20.6], [5.608, 4.632, 21.078], [5.604, 0.748, 22.566], [0.352, 7.289, 22.19], [7.296, 0.677, 17.536], [3.854, 7.29, 22.19], [5.566, 9.868, 19.06], [9.099, 8.434, 22.614], [3.102, 3.777, 16.531], [7.422, 5.879, 18.435], [2.219, 4.479, 18.962], [4.062, 7.359, 18.678], [0.354, 2.043, 22.184], [2.103, 5.99, 22.556], [3.858, 3.514, 20.792], [2.104, 0.744, 22.557], [0.351, 0.796, 20.6], [3.762, 8.885, 17.364], [7.351, 2.527, 18.742], [7.35, 7.29, 22.191], [7.269, 5.568, 16.387], [9.526, 2.808, 16.339], [2.103, 9.878, 21.085], [4.106, 0.452, 18.113], [2.291, 8.524, 16.047], [1.354, 6.658, 15.526], [4.019, 5.8, 17.605], [1.842, 9.734, 19.074], [9.311, 9.834, 19.014], [3.861, 0.796, 20.603], [2.103, 8.433, 22.613], [3.968, 3.719, 18.272], [9.536, 6.668, 15.161], [7.351, 0.796, 20.603], [0.356, 3.516, 20.79], [5.6, 8.437, 22.619], [2.107, 4.63, 21.078], [9.104, 5.992, 22.558], [5.606, 3.19, 22.605], [5.806, 7.082, 14.722], [5.868, 4.501, 18.969], [7.2, 0.723, 15.141], [0.256, 6.704, 14.636], [2.444, 1.632, 18.192], [1.015, 0.507, 15.165], [7.616, 4.315, 15.956], [6.513, 0.691, 16.35], [0.327, 0.303, 14.002], [1.85, 7.135, 18.062]]}, "structure_after_r2SCAN": {"cell_angstrom": [10.5, 10.5, 28.0], "elements": "O O Si O O O O O O Si Si O Si Si Si O O O Si O O O Si O O O Si Si O O Si O O O Si O Si O O Si O O O O O Si O Si O Si Si O O Si Si Si O O O O O Si O O O O Si Si O O O O Hf O O Hf Hf O O Hf O O O Hf O O O O O O O O O Hf O O O Hf Hf O O Hf O Hf O O Hf O Hf O Hf O O O Hf O Hf Hf O O O O O Hf Hf O Hf Hf Hf Hf O O O O O O Hf O O O O Hf O O O O O B O B B B O O", "tags": "0111101110000010111110111110000101101110001000100110001101101110110101012112212111112221121122221122211112222121211112222211211211111122112222221111111111", "positions_angstrom": [[4.499, 5.243, 8.206], [1.912, 2.852, 10.026], [5.019, 3.574, 11.902], [5.598, 9.331, 14.255], [1.904, 10.029, 11.893], [5.368, 9.921, 8.036], [0.431, 3.831, 16.809], [9.208, 0.36, 9.782], [10.131, 6.426, 10.786], [0.792, 3.009, 8.856], [7.914, 2.068, 6.582], [8.447, 5.785, 8.715], [2.76, 0.124, 5.842], [0.438, 2.083, 6.071], [8.692, 6.658, 10.091], [2.792, 8.955, 5.428], [1.991, 7.466, 11.206], [8.688, 8.248, 9.696], [0.453, 0.041, 12.403], [5.356, 7.559, 12.436], [0.74, 9.159, 9.649], [0.823, 3.657, 5.687], [6.071, 6.342, 11.679], [6.086, 0.911, 10.073], [9.889, 9.433, 11.838], [8.024, 2.216, 11.248], [2.355, 3.988, 11.112], [3.788, 9.513, 8.229], [1.086, 4.467, 8.137], [6.609, 2.054, 5.577], [2.963, 7.455, 6.259], [5.409, 6.393, 10.214], [4.731, 3.863, 5.951], [5.705, 2.221, 12.393], [4.553, 5.134, 9.738], [4.02, 1.155, 5.423], [0.899, 6.4, 11.792], [10.54, 1.473, 11.746], [0.571, 0.88, 16.233], [8.201, 5.135, 7.258], [9.337, 1.757, 5.829], [6.716, 5.608, 6.689], [2.161, 9.889, 15.267], [8.079, 3.522, 7.286], [2.84, 0.066, 7.461], [6.01, 0.874, 8.451], [5.198, 3.736, 10.278], [5.057, 2.26, 6.109], [9.622, 5.495, 6.488], [9.415, 1.754, 10.604], [6.714, 1.31, 11.524], [3.342, 8.028, 7.736], [1.396, 0.926, 5.381], [5.08, 5.308, 6.676], [2.053, 8.987, 10.627], [5.129, 7.791, 14.032], [7.493, 1.018, 7.772], [3.423, 3.421, 12.194], [0.766, 6.81, 13.355], [1.676, 6.366, 6.276], [3.058, 5.185, 10.29], [7.08, 9.912, 13.966], [9.879, 2.951, 9.634], [4.261, 6.503, 5.878], [3.376, 9.439, 9.812], [8.664, 3.551, 15.085], [0.707, 5.04, 6.625], [9.72, 9.382, 10.2], [0.707, 1.94, 7.653], [1.193, 4.79, 11.878], [5.08, 1.998, 7.722], [7.128, 0.093, 12.493], [9.351, 4.259, 21.211], [8.137, 8.693, 13.997], [7.689, 8.257, 16.706], [4.099, 1.672, 22.317], [7.599, 1.673, 22.319], [5.693, 4.944, 12.465], [5.848, 5.621, 22.692], [7.97, 7.123, 15.173], [5.375, 0.314, 16.578], [3.669, 7.618, 14.65], [6.308, 7.059, 18.798], [7.654, 8.821, 18.501], [0.595, 8.396, 20.935], [9.352, 2.817, 22.741], [4.099, 8.395, 20.932], [9.66, 1.637, 18.318], [0.695, 8.888, 17.211], [4.103, 5.673, 20.733], [7.658, 6.41, 11.337], [9.096, 6.999, 18.678], [7.593, 8.394, 20.934], [9.344, 9.508, 21.218], [7.597, 5.675, 20.733], [9.345, 0.373, 22.691], [7.643, 2.946, 17.016], [2.073, 4.833, 17.126], [5.847, 9.511, 21.221], [7.604, 3.145, 20.925], [2.348, 2.814, 22.735], [0.479, 7.763, 18.835], [5.499, 1.775, 18.742], [0.815, 0.298, 18.34], [8.876, 4.042, 19.118], [0.6, 5.676, 20.732], [5.852, 4.261, 21.21], [5.848, 0.376, 22.698], [0.596, 6.918, 22.321], [7.511, 0.322, 17.641], [4.098, 6.919, 22.321], [5.795, 9.481, 19.184], [9.343, 8.063, 22.746], [3.373, 3.443, 16.65], [7.683, 5.529, 18.542], [2.463, 4.105, 19.069], [4.316, 7.058, 18.794], [0.598, 1.672, 22.315], [2.347, 5.619, 22.688], [4.102, 3.143, 20.923], [2.347, 0.372, 22.688], [0.595, 0.424, 20.732], [3.931, 8.559, 17.476], [7.59, 2.186, 18.863], [7.594, 6.919, 22.322], [7.581, 5.261, 16.487], [9.738, 2.414, 16.421], [2.347, 9.506, 21.216], [4.35, 0.099, 18.253], [2.48, 8.144, 16.119], [1.523, 6.309, 15.595], [4.272, 5.477, 17.752], [2.043, 9.32, 19.226], [9.553, 9.477, 19.144], [4.105, 0.424, 20.734], [2.347, 8.062, 22.744], [4.242, 3.423, 18.386], [9.738, 6.246, 15.048], [7.595, 0.425, 20.735], [0.6, 3.144, 20.921], [5.844, 8.066, 22.75], [2.351, 4.258, 21.21], [9.348, 5.621, 22.69], [5.85, 2.819, 22.736], [6.13, 6.71, 14.698], [6.139, 4.152, 19.1], [7.387, 0.429, 15.243], [0.489, 6.401, 14.629], [2.635, 1.169, 18.255], [1.072, 0.157, 15.146], [7.876, 3.99, 16.072], [6.719, 0.354, 16.459], [0.348, 0.292, 13.995], [2.063, 6.737, 18.153]]}, "run_times": ["melt and quench of 2 cells with the learned potential PET-MAD, 64 runs (154 atoms): 2,157 to 5,452 s each on 4 vCPUs (AMD EPYC, Intel Xeon).", "r²SCAN relaxation, 128 runs (154 atoms): 102 to 802 s each on 16 vCPUs (AMD EPYC, Intel Xeon).", "HSE06 single point, 4 runs (154 atoms): 323 to 417 s each on 16 vCPUs (AMD EPYC)."]}